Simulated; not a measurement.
{"formula": "Ba2Au2In", "space_group": "P4/mbm", "property": "Bader charges", "method": {"name": "r²SCAN, with Bader's analysis of the density", "program": "our DFT code", "known_error": "In our tests on over 100 crystals, our DFT code's and VASP's mean charges of an element differed by 0.01 e in the median, and by about 0.3 e at most, in perchlorates, where our DFT code's match a calculation with all the electrons."}, "notes": ["A Bader charge is not an oxidation state: in a salt it's usually smaller, and in an alloy it also counts how the atoms share the space.", "Our own script averages the atoms' charges, and gives any maximum of the density on a bond between two like atoms of a non-metal or metalloid to those atoms.", "Electrons between the atoms, as in an electride, count as an atom's unless the density has a maximum there.", "The values leave out spin–orbit coupling."], "caution": "The crystal's structure or ground state is in some doubt; see the notes after the results.", "values": {"mean_charges_e": {"Ba": 1.25, "Au": -1.04, "In": -0.42}, "mean_basin_volumes_Å3": {"Ba": 27.4, "Au": 32.7, "In": 37.4}}, "structure": {"cell": {"a": 8.501, "c": 4.363}, "sites": [["Ba", "4g", 0.1788, 0.6788, 0], ["Au", "4h", 0.3785, 0.8785, 0.5], ["In", "2b", 0, 0, 0.5]], "relaxed_in": "r²SCAN", "starting_structure": "a calculated one from the Alexandria database"}, "ground_state": {"method": "r²SCAN", "program": "our DFT code", "energy_above_hull_meV_per_atom": 46, "magnetic_order": "none"}, "notes_on_the_results": {"notes": ["The remaining notes are on the crystal's structure and ground state.", "Another structure of this formula, one from Alexandria in space group C2/c, lies 18 meV per atom below the crystal."]}, "run_times": {"this_property": ["Our DFT code, r²SCAN single point with Bader charges (10 atoms, 256 k-points): 43 s on 4 vCPUs (Intel Xeon)."]}}